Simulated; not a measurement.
{"formula": "Ti4NiRu", "space_group": "P4/mmm", "property": "orbital make-up of the electronic states", "method": {"name": "r²SCAN, with Löwdin's projections of the states", "program": "our DFT code", "known_error": "In our tests on 61 crystals, our DFT code and VASP agreed within 0.05 eV on a centre and 1 point on a share nine times in ten, but another choice of orbitals often changes a share by 10 to 60% of itself, and typically moves a centre by 0.1 eV, or by 0.3 for an early metal's d and 0.7 for a metal's p."}, "notes": ["Our DFT code projects the states on free atoms' orbitals, made orthogonal by Löwdin's method, and our own script averages over energy, so counts and shares are approximate.", "A shell's centre is the mean energy of the middle 80% of its filled states, over all its element's atoms, and its marks are the means around their 10% and 90% points. Its count includes its share of the bonds, so a formally empty shell has one too.", "Energies are from the Fermi level, and states are counted down to −12 eV, or −17 for Ti 3d. A shell may have gaps between its marks, so its centre is a mean and needn't be a level. Weight in a distant band can pull a mark far out, and the centre too.", "Densities of states are of both spins, and are converged to about 5%, except beside narrow peaks and in dips. Those at the Fermi level are averaged over about 0.1 eV, so beside a steep edge they take in its tail.", "The rest of the states lies in shells that aren't named, such as most elements' outer s, or in no orbital, as between the atoms. Most metals' empty p shells aren't projected on, so their neighbours' counts and shares take in part of that weight."], "values": {"filled_shells": {"Ti 3d": {"electrons_per_atom": 2.9, "centre_eV": -1.55, "lower_mark_eV": -3.6, "upper_mark_eV": -0.3}, "Ni 3d": {"electrons_per_atom": 8.8, "centre_eV": -2.5, "lower_mark_eV": -3.3, "upper_mark_eV": -1.2}, "Ru 4d": {"electrons_per_atom": 7.4, "centre_eV": -2.76, "lower_mark_eV": -4.1, "upper_mark_eV": -1.3}}, "states_at_the_fermi_level_per_eV_per_atom": 0.77, "mean_states_per_eV_per_atom_in_ranges_from_the_fermi_level": {"−1.5 to 0 eV": 1.07, "−0.3 to 0 eV": 0.86, "0 to 0.3 eV": 0.71, "0 to 1.5 eV": 0.92}, "shares_at_the_fermi_level_percent": {"Ti 3d": 66, "Ni 3d": 9, "Ru 4d": 7, "the rest": 18}, "states_at_the_fermi_level_per_eV_per_atom_of_its_element": {"Ti 3d": 0.76, "Ni 3d": 0.43, "Ru 4d": 0.3}}, "structure": {"cell": {"a": 3.044, "c": 9.584}, "sites": [["Ti", "2g", 0, 0, 0.3407], ["Ti", "2h", 0.5, 0.5, 0.1553], ["Ni", "1a", 0, 0, 0], ["Ru", "1d", 0.5, 0.5, 0.5]], "relaxed_in": "r²SCAN", "starting_structure": "a calculated one from the Alexandria database"}, "ground_state": {"method": "r²SCAN", "program": "our DFT code", "energy_above_hull_meV_per_atom": 17, "magnetic_order": "none"}, "notes_on_the_results": {"notes": ["Within 1.5 eV of the Fermi level the density of states, per eV and atom and averaged over about 0.1 eV, is highest (1.94) at −0.60 eV. It stays above half of that from −0.83 to −0.28 eV. Within 1.5 eV of the Fermi level it is lowest (0.62) at −1.35 eV."]}, "run_times": {"this_property": ["Our DFT code, r²SCAN single point with density of states (6 atoms, 576 k-points, 3,388-point k-mesh for the density of states): 35 s on 4 vCPUs (AMD EPYC)."]}}